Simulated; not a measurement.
{"formula": "Y2ZnPtO6", "space_group": "P2_1/c", "property": "Seebeck coefficient against doping and temperature", "of": {"carriers": "electrons"}, "method": {"name": "Boltzmann equation at a constant relaxation time, on r²SCAN's bands with spin–orbit coupling", "program": "The DFT code and BoltzTraP2 26.3.1", "known_error": "In our only tests with gaps over 1 eV in r²SCAN, on three oxides and TiCoSb, whose gaps reach 2.2 eV, it fell short of all 14 measured coefficients, typically by a third."}, "notes": ["BoltzTraP2 interpolated the bands from 163 k-points that symmetry leaves distinct, and misses further points near the edges by about 1 meV.", "Each mass is that of one parabolic band with as many electrons and the same conductivity or Seebeck coefficient.", "The values without an axis are for grains of all orientations side by side. In so low a symmetry the axes are the conductivity's principal ones, which are found anew at each doping and temperature.", "While one sign of carrier conducts, the coefficient depends on how the relaxation time changes with energy, and not on its length. The second set of values has scattering in proportion to the density of states, which in doped crystals missed measurements by more, nearly always falling short, and sometimes had the wrong sign.", "Doping only moves the Fermi level in the static crystal's bands, which is crude at 10²¹ per cm³. Phonon drag and polarons are left out, and whether the crystal can be so doped or so heated isn't calculated.", "The remaining notes are on the crystal's structure and ground state.", "The gap of an oxide of Zn, Cd, In or tetravalent Sn in r²SCAN is often half the real one."], "caution": "Some of these results are doubtful; see the notes after them.", "structure": {"cell": {"a": 5.311, "b": 5.719, "c": 9.277, "beta": 124.66}, "sites": [["Y", "4e", 0.273, 0.0772, 0.7495], ["Zn", "2a", 0, 0, 0], ["Pt", "2d", 0.5, 0, 0.5], ["O", "4e", 0.1281, 0.0485, 0.2529], ["O", "4e", 0.2481, 0.6895, 0.0599], ["O", "4e", 0.3823, 0.1968, 0.0618]], "relaxed_in": "r²SCAN", "starting_structure": "a guess, made by putting other elements into another crystal's structure, and relaxing or resizing it with learned potentials"}, "values": {"net_doping_per_cm3": [1e+18, 1e+19, 1e+20, 1e+21], "seebeck_coefficient_microvolt_per_K": {"300 K": [-644, -446, -252, -91], "600 K": [-732, -534, -338, -154], "900 K": [-778, -580, -382, -190]}, "seebeck_coefficient_with_scattering_by_density_of_states_microvolt_per_K": {"300 K": [-589, -392, -204, -51], "600 K": [-675, -477, -281, -99], "900 K": [-724, -526, -329, -140]}, "seebeck_coefficient_by_axis_microvolt_per_K": {"best conducting": {"300 K": [-646, -448, -254, -95], "600 K": [-740, -542, -345, -163], "900 K": [-788, -590, -392, -200]}, "second": {"300 K": [-638, -440, -246, -82], "600 K": [-719, -521, -324, -142], "900 K": [-766, -568, -370, -181]}, "third": {"300 K": [-647, -449, -255, -93], "600 K": [-734, -536, -339, -149], "900 K": [-772, -573, -375, -177]}}, "conductivity_over_relaxation_time_1e18_per_ohm_m_s": {"300 K": [0.015, 0.15, 1.5, 14], "600 K": [0.014, 0.14, 1.4, 13], "900 K": [0.012, 0.12, 1.2, 11]}, "conductivity_over_relaxation_time_by_axis_1e18_per_ohm_m_s": {"best conducting": {"300 K": [0.021, 0.21, 2.1, 21], "600 K": [0.02, 0.2, 2.0, 19], "900 K": [0.018, 0.18, 1.8, 18]}, "second": {"300 K": [0.013, 0.13, 1.3, 12], "600 K": [0.012, 0.12, 1.2, 10], "900 K": [0.0097, 0.097, 0.96, 8.8]}, "third": {"300 K": [0.0096, 0.096, 0.96, 9.6], "600 K": [0.0093, 0.093, 0.93, 8.7], "900 K": [0.0081, 0.081, 0.8, 7.4]}}, "fermi_level_above_the_conduction_band_bottom_eV": {"300 K": [-0.12, -0.06, 0.0, 0.11], "600 K": [-0.31, -0.19, -0.07, 0.08], "900 K": [-0.52, -0.34, -0.16, 0.04]}, "conductivity_mass_in_electron_masses": {"300 K": [1.9, 1.9, 1.9, 2.0], "600 K": [2.1, 2.1, 2.1, 2.2], "900 K": [2.3, 2.3, 2.3, 2.5]}, "seebeck_mass_in_electron_masses": {"300 K": [3.2, 3.2, 3.2, 3.2], "600 K": [3.2, 3.2, 3.2, 3.2], "900 K": [3.0, 3.0, 3.0, 2.9]}, "highest_power_factor_over_relaxation_time_1e10_W_per_m_K2_s": {"300 K": 12, "600 K": 30, "900 K": 41}, "doping_at_that_power_factor_per_cm3": {"300 K": 5e+20, "600 K": 1e+21, "900 K": 1e+21}, "seebeck_coefficient_at_that_power_factor_microvolt_per_K": {"300 K": -136, "600 K": -154, "900 K": -190}, "gap_of_these_bands_eV": 2.2}, "ground_state": {"method": "r²SCAN", "program": "dft", "energy_above_hull_meV_per_atom": 43, "magnetic_order": "none"}, "notes_on_the_results": {"notes": ["The bands have a gap of 2.20 eV, against a gap of 2.25 eV without spin–orbit coupling.", "Within 0.3 eV of their bottom, the conduction bands have minima at the zone-boundary point k = (0.5, 0.5, −0.5) (one valley, shared by 2 bands) and at Γ (one valley, 0.16 eV higher). Here k is in the reciprocal axes of the conventional cell. Valleys with a barrier of under 15 meV between them count as one.", "The highest power factor is sought among the dopings of 10¹⁷ to 10²¹ per cm³ that give the coefficient the carriers' own sign, and leave the Fermi level within 0.5 eV of the gap. At 600 and 900 K it is still rising at one of those limits."]}, "run_times": {"this_property": ["r²SCAN+SOC single point with band energies, 2 runs (20 atoms, 36 k-points): 34 s (bands at 55 k-points) and 3.0 min (bands at 136 k-points) on 16 vCPUs (Intel Xeon).", "BoltzTraP2, band interpolation and Boltzmann transport (20 atoms, 10 bands, 163 irreducible k-points): 4 s on 4 vCPUs (AMD EPYC).", "BoltzTraP2, band interpolation and search for valleys (20 atoms, 10 bands, 163 irreducible k-points): 2 s on 4 vCPUs (AMD EPYC).", "Together these used 57 vCPU-minutes."]}}